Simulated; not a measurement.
{"formula": "Y4MgRu3", "space_group": "P4/mmm", "property": "Mössbauer parameters", "of": {"nucleus": "99Ru"}, "method": {"name": "r²SCAN", "program": "dft", "known_error": "In our tests its isomer shifts missed 11 measured ones by 0.06 mm/s on average, of a range of 1.9."}, "notes": ["The parameters are for atoms at rest. Velocities are for the γ ray of 89.4 keV. The coupling is eQVzz, for the excited level's tabulated quadrupole moment Q of +231 mb (Stone, IAEA, INDC(NDS)-0833, 2021). A site's number counts its element's sites in the structure's order.", "The isomer shift is against Ru metal, from the density at the nucleus by a straight line that is fitted to the measured shifts of 11 sites. Four of those are complex ions, which we calculated in salts of our own choice. We haven't compared this nucleus's calculated couplings with measured ones."], "structure": {"cell": {"a": 4.866, "c": 7.096}, "sites": [["Y", "4i", 0, 0.5, 0.2672], ["Mg", "1a", 0, 0, 0], ["Ru", "1b", 0, 0, 0.5], ["Ru", "1c", 0.5, 0.5, 0], ["Ru", "1d", 0.5, 0.5, 0.5]], "relaxed_in": "r²SCAN", "starting_structure": "a calculated one from the Alexandria database"}, "values": {"sites": {"Ru1": {"isomer_shift_mm_per_s": -0.06, "quadrupole_coupling_mm_per_s": 0.24, "Vzz_1e21_V_per_m2": 3.04, "asymmetry": 0, "Vzz_axis": "along c"}, "Ru2": {"isomer_shift_mm_per_s": -0.14, "quadrupole_coupling_mm_per_s": -0.21, "Vzz_1e21_V_per_m2": -2.67, "asymmetry": 0, "Vzz_axis": "along c"}, "Ru3": {"isomer_shift_mm_per_s": -0.2, "quadrupole_coupling_mm_per_s": -0.07, "Vzz_1e21_V_per_m2": -0.88, "asymmetry": 0, "Vzz_axis": "along c"}}, "mean_isomer_shift_mm_per_s": -0.14}, "ground_state": {"method": "r²SCAN", "program": "dft", "energy_above_hull_meV_per_atom": 43, "magnetic_order": "none"}, "notes_on_the_results": {"notes": ["At Ru3, a coarser mesh of k-points changes the quadrupole coupling by 0.01 mm/s.", "By Löwdin's projections, Ru1's d orbitals hold 7.56 electrons, and dxy + dx²−y² − (dxz + dyz)/2 − dz² is −0.02, with z along the axis of Vzz; Ru2's d orbitals hold 7.64 electrons, and dxy + dx²−y² − (dxz + dyz)/2 − dz² is +0.05, with z along the axis of Vzz; Ru3's d orbitals hold 7.54 electrons, and dxy + dx²−y² − (dxz + dyz)/2 − dz² is −0.05, with z along the axis of Vzz. These counts move charge from anions to cations, so they compare only between sites with like neighbours, and to about 0.03 electron. A positive imbalance makes Vzz more positive, but uneven p orbitals, which aren't counted, often outweigh it."]}, "run_times": {"this_property": ["r²SCAN single point with electric field gradients (8 atoms, 2,304 k-points): 12 s on 16 vCPUs (AMD EPYC).", "r²SCAN single point with electric field gradients (8 atoms, 1,210 k-points): 24 s on 4 vCPUs (AMD EPYC).", "r²SCAN single point (8 atoms, 490 k-points): 17 s on 4 vCPUs (AMD EPYC).", "Together these used 5.9 vCPU-minutes."]}}